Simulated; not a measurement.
{"formula": "Rh2UO6", "space_group": "P4_2/mnm", "property": "Seebeck coefficient against doping and temperature", "of": {"carriers": "electrons"}, "method": {"name": "Boltzmann equation at a constant relaxation time, on r²SCAN's bands with spin–orbit coupling", "program": "The DFT code and BoltzTraP2 26.3.1", "known_error": "In our tests on 18 doped crystals with gaps under 1 eV in r²SCAN, it missed 76 measured coefficients by 24 μV/K in the median, and nine in ten by under 100. Our checks add no k-points between the lines that a note describes, so a value can occasionally be off by several times what they show, above all where many bands cross near an edge, as in a supercell."}, "notes": ["The undoped values hang on the gap, and the coefficient above all on the assumption that electrons and holes have the same relaxation time. At 300 K they hold only for a perfect crystal, since a real one's defects can outnumber so few carriers.", "Each mass is that of one parabolic band with as many electrons and the same conductivity or Seebeck coefficient. Those are of the electrons alone, and count the undoped crystal's own among them.", "The values without an axis are for grains of all orientations side by side.", "While one sign of carrier conducts, the coefficient depends on how the relaxation time changes with energy, and not on its length. The second set of values has scattering in proportion to the density of states, which in doped crystals missed measurements by more, nearly always falling short, and sometimes had the wrong sign.", "Doping only moves the Fermi level in the static crystal's bands, which is crude at 10²¹ per cm³. Phonon drag and polarons are left out, and whether the crystal can be so doped or so heated isn't calculated.", "The remaining notes are on the crystal's structure and ground state.", "Where empty 5f levels set the gap, that in r²SCAN can be far narrower than a hybrid functional's, and we haven't tested it against measurement.", "With spin–orbit coupling a gap in r²SCAN is usually too narrow, so it needn't be nearer the real one than the gap without."], "caution": "Some of these results are doubtful; see the notes after them.", "values": {"net_doping_per_cm3": [1e+18, 1e+19, 1e+20, 1e+21], "seebeck_coefficient_microvolt_per_K": {"300 K": [-760, -601, -403, -202], "600 K": [453, 426, -120, -225], "900 K": [337, 337, 324, -60]}, "seebeck_coefficient_with_scattering_by_density_of_states_microvolt_per_K": {"300 K": [-550, -581, -385, -185], "600 K": [466, 477, 254, -206], "900 K": [342, 343, 357, 148]}, "seebeck_coefficient_by_axis_microvolt_per_K": {"a": {"300 K": [-777, -603, -405, -204], "600 K": [416, 369, -211, -228], "900 K": [324, 322, 294, -115]}, "c": {"300 K": [-463, -557, -362, -164], "600 K": [516, 532, 463, -167], "900 K": [363, 365, 387, 368]}}, "conductivity_over_relaxation_time_1e18_per_ohm_m_s": {"300 K": [0.0015, 0.015, 0.15, 1.4], "600 K": [0.18, 0.15, 0.11, 0.7], "900 K": [1.2, 1.2, 0.93, 0.65]}, "conductivity_over_relaxation_time_by_axis_1e18_per_ohm_m_s": {"a": {"300 K": [0.0022, 0.022, 0.21, 2.0], "600 K": [0.17, 0.14, 0.14, 1.0], "900 K": [1.2, 1.2, 0.94, 0.86]}, "c": {"300 K": [0.00024, 0.002, 0.02, 0.16], "600 K": [0.2, 0.16, 0.043, 0.077], "900 K": [1.3, 1.2, 0.91, 0.22]}}, "undoped_seebeck_coefficient_microvolt_per_K": {"300 K": 752, "600 K": 454, "900 K": 337}, "undoped_seebeck_coefficient_with_scattering_by_density_of_states_microvolt_per_K": {"300 K": 860, "600 K": 465, "900 K": 342}, "undoped_seebeck_coefficient_by_axis_microvolt_per_K": {"a": {"300 K": 647, "600 K": 420, "900 K": 324}, "c": {"300 K": 938, "600 K": 514, "900 K": 363}}, "undoped_conductivity_over_relaxation_time_1e18_per_ohm_m_s": {"300 K": 0.00071, "600 K": 0.19, "900 K": 1.2}, "undoped_conductivity_over_relaxation_time_by_axis_1e18_per_ohm_m_s": {"a": {"300 K": 0.00068, "600 K": 0.18, "900 K": 1.2}, "c": {"300 K": 0.00077, "600 K": 0.21, "900 K": 1.3}}, "undoped_carriers_of_each_sign_per_cm3": {"300 K": 4.7e+16, "600 K": 1.7e+19, "900 K": 1.5e+20}, "fermi_level_above_the_conduction_band_bottom_eV": {"300 K": [-0.2, -0.14, -0.08, -0.02], "600 K": [-0.3, -0.28, -0.21, -0.09], "900 K": [-0.31, -0.31, -0.28, -0.16]}, "conductivity_mass_in_electron_masses": {"300 K": [19, 19, 19, 21], "600 K": [37, 37, 38, 40], "900 K": [56, 56, 56, 59]}, "seebeck_mass_in_electron_masses": {"300 K": [11, 11, 11, 9.8], "600 K": [6.7, 6.7, 6.7, 6.2], "900 K": [5.7, 5.7, 5.7, 5.5]}, "highest_power_factor_over_relaxation_time_1e10_W_per_m_K2_s": {"300 K": 5.6, "600 K": 3.6, "900 K": 0.23}, "doping_at_that_power_factor_per_cm3": {"300 K": 1e+21, "600 K": 1e+21, "900 K": 1e+21}, "seebeck_coefficient_at_that_power_factor_microvolt_per_K": {"300 K": -202, "600 K": -225, "900 K": -60}, "gap_of_these_bands_eV": 0.51}, "structure": {"cell": {"a": 4.765, "c": 9.367}, "sites": [["Rh", "4e", 0, 0, 0.3304], ["U", "2a", 0, 0, 0], ["O", "4f", 0.3131, 0.3131, 0], ["O", "8j", 0.2985, 0.2985, 0.3322]], "relaxed_in": "r²SCAN", "starting_structure": "a calculated one from the Materials Project"}, "ground_state": {"method": "r²SCAN", "program": "dft", "energy_above_hull_meV_per_atom": 0, "magnetic_order": "none"}, "notes_on_the_results": {"notes": ["Those differ slightly, which adds to the error of any difference between the runs, and can by itself fail a check.", "The undoped crystal's own electrons and holes change the coefficient by 10 μV/K or more up to 10¹⁸ per cm³ at 300 K, up to 10²⁰ at 600 K and up to 10²¹ at 900 K, and the second set's often at heavier doping and lower temperature too. Those values, of which some even have their sign reversed, hang on the gap, and on giving electrons and holes the same relaxation time. r²SCAN usually makes a gap too narrow. HSE06 gives these bands a gap of 1.96 eV.", "The electrons are so heavy that they may hop rather than move in bands, which the calculation assumes.", "The bands have a gap of 0.51 eV, against a gap of 0.65 eV without spin–orbit coupling. r²SCAN puts empty f bands too low and filled ones too high, so these results would be unreliable if the narrow f bands of U lay near a band edge, which this calculation doesn't tell.", "Within 0.3 eV of their bottom, the conduction bands have minima at M (one valley, shared by 2 bands). Valleys with a barrier of under 15 meV between them count as one. Where two bands cross, the interpolation can make the crossing look like a valley.", "The electrons are so heavy that their band is probably the f band of U, so these values are unreliable.", "The sums count the calculated bands' states within 1.2 eV of the band edges, with BoltzTraP2's limit on the Fermi function's argument (fd._FD_XMAX) set to 60. For the second set, our script finds the mean squared velocity at each energy in bins of 0.005 meV, on up to eight randomly shifted k-meshes.", "BoltzTraP2 interpolated the bands from 337 k-points that symmetry leaves distinct, and misses further points near the edges by about 1 meV. The crystal's lattice planes lie up to 9.4 Å apart, so each k-point near a band edge was put on a line of 12 across the zone, at right angles to those planes. As a check, the sums were repeated with lines of half as many, and with a Fourier series that is smoother from one line to the next, each time with other random shifts. That changes the given tables of Seebeck coefficients and conductivities by 3% or less, with a coefficient's size taken as at least 86 μV/K and at most 500.", "The highest power factor is sought among the dopings of 10¹⁷ to 10²¹ per cm³ that give the coefficient the carriers' own sign, and leave the Fermi level within 0.5 eV of the gap. At 300, 600 and 900 K it is still rising at one of those limits. At 900 K its coefficient is under 100 μV/K in size, so the carriers' own conduction of heat would leave a poor thermoelectric."]}, "run_times": {"this_property": ["r²SCAN+SOC single point with band energies, 3 runs (18 atoms, 100 k-points): from 12 s (bands at 30 k-points) to 40 s (bands at 113 k-points) on 16 vCPUs (AMD EPYC), summing to 69 s.", "r²SCAN+SOC single point with band energies (18 atoms, 100 k-points, bands at 217 k-points): 3.9 min on 16 vCPUs (Intel Xeon).", "BoltzTraP2, band interpolation and Boltzmann transport, 3 runs (18 atoms, 17 bands): from 10 s to 10 s (both of those: 337 irreducible k-points) on 4 vCPUs (AMD EPYC), summing to 30 s.", "BoltzTraP2, band interpolation and search for valleys (18 atoms, 17 bands, 126 irreducible k-points): 2 s on 4 vCPUs (Intel Xeon).", "Together these used 83 vCPU-minutes."]}}